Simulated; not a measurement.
{"formula": "CeO2", "space_group": "Fm-3m", "property": "relaxed structure and ground state", "method": {"name": "PBE", "program": "VASP 6.6.1", "in_general": "The crystal is relaxed with density functional theory in VASP, a plane-wave PAW code, using PBE, a GGA functional, with spin. DFT starts from a learned potential's guess (PET-MAD or PET-OMat) where that lies near the starting structure, and from the starting structure too where the guess goes far. A few collinear magnetic orders are tried wherever a moment survives, and the relaxation keeps the starting symmetry unless such an order lowers it. All this is at 0 K, for perfectly ordered crystals, without zero-point energy, spin–orbit coupling, a Hubbard U or long-range dispersion forces. VASP gives the energies, forces and stresses, and our own optimiser moves the atoms and the cell, with the stress corrected for the finite cutoff."}, "structure": {"cell": {"a": 5.465}, "sites": [["Ce", "4a", 0, 0, 0], ["O", "8c", 0.25, 0.25, 0.25]], "relaxed_in": "PBE", "starting_structure": "a measured one from the Crystallography Open Database", "before_relaxation": {"space_group": "Fm-3m", "cell": {"a": 5.41}, "sites": [["Ce", "4a", 0, 0, 0], ["O", "8c", 0.25, 0.25, 0.25]]}}, "values": {"volume_Å3_per_atom": 13.6, "density_g_per_cm3": 7.0, "formation_energy_eV_per_atom": -3.427, "band_gap_eV": 1.86, "least_direct_gap_eV": 1.94, "magnetic_order": "none"}, "measured": ["Measured at 295 K: a = 5.410 Å (Artini et al., Inorganic Chemistry, 2015; COD 4343161). The relaxed volume is 3.1% larger."], "notes_on_the_results": {"notes": ["Relaxed CeO₂: space group Fm-3m, 3 atoms in the primitive cell, 13.60 Å³ per atom, 7.00 g/cm³", "Neighbours: Ce has 8 O at 2.37 Å [CeO₈ cube]. O has 4 Ce at 2.37 Å. The shortest Ce–Ce distance is 3.86 Å.", "Formation energy: −3.427 eV per atom, from fcc Ce (space group Fm-3m) and O₂ molecules.", "Magnetism: no moments survive from a start with parallel spins.", "Band gap (PBE): 1.86 eV, indirect, from a point near k = (0.53, 0.53, 0) to L. The least direct gap is 1.94 eV, at a point near k = (0.55, 0.55, 0). Here k is in the reciprocal axes of the conventional cell."]}, "run_times": {"this_calculation": ["VASP, PBE single point, 2 runs (3 atoms): 8 s (5×5×5 k-mesh, spin-polarised, light settings) and 9 s (8×8×8 k-mesh) on 16 vCPUs (AMD EPYC).", "The learned potential PET-OMat, finite-difference Hessian to precondition DFT's relaxation (3 atoms): 11 s on 4 vCPUs (AMD EPYC).", "VASP, PBE relaxation (3 atoms, 5×5×5 k-mesh, 2 steps): 11 s on 16 vCPUs (AMD EPYC).", "VASP, PBE single point with band energies (3 atoms, 6×6×6 k-mesh, bands at 91 k-points): 18 s on 16 vCPUs (AMD EPYC).", "Together these used 13 vCPU-minutes."]}}